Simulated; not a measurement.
{"formula": "Sc5Sb2As2", "space_group": "Cmce", "property": "Bader charges", "method": {"name": "r²SCAN, with Bader's analysis of the density", "program": "our DFT code", "known_error": "In our tests on over 100 crystals, our DFT code's and VASP's mean charges of an element differed by 0.01 e in the median, and by about 0.3 e at most, in perchlorates, where our DFT code's match a calculation with all the electrons."}, "notes": ["Sites are numbered by element in the order of the structure's list, and are given only where an element's atoms differ by 0.05 e or more.", "A Bader charge is not an oxidation state: in a salt it's usually smaller, and in an alloy it also counts how the atoms share the space.", "Our own script averages the atoms' charges, and gives any maximum of the density on a bond between two like atoms of a non-metal or metalloid to those atoms.", "Electrons between the atoms, as in an electride, count as an atom's unless the density has a maximum there.", "The values leave out spin–orbit coupling."], "caution": "The crystal's structure or ground state is in some doubt; see the notes after the results.", "values": {"mean_charges_e": {"Sc": 1.49, "Sb": -1.81, "As": -1.91}, "charges_of_unlike_sites_e": {"Sc1": 1.42, "Sc2": 1.5}, "mean_basin_volumes_Å3": {"Sc": 12.3, "Sb": 38.8, "As": 29.1}}, "structure": {"cell": {"a": 14.094, "b": 7.484, "c": 7.484}, "sites": [["Sc", "4a", 0, 0, 0], ["Sc", "16g", 0.1255, 0.154, 0.3425], ["Sb", "8d", 0.2033, 0, 0], ["As", "8f", 0, 0.1486, 0.6454]], "relaxed_in": "r²SCAN", "starting_structure": "a calculated one from the Alexandria database"}, "ground_state": {"method": "r²SCAN", "program": "our DFT code", "energy_above_hull_meV_per_atom": 60, "magnetic_order": "ferromagnetic"}, "notes_on_the_results": {"notes": ["The remaining notes are on the crystal's structure and ground state.", "DFT often gives a metal weak moments that the real one lacks, so this one's may not be real."]}, "run_times": {"this_property": ["Our DFT code, r²SCAN single point with Bader charges (18 atoms, 288 k-points, spin-polarised): 56 s on 16 vCPUs (AMD EPYC)."]}}